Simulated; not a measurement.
{"step": "Al(CH2CHCH2)(C2H5)2* → Al(CH2CHCH2)(C2H5)* + C2H5*", "face": "CoAl(110)", "about": "Part of a network of reactions for the thermal atomic layer deposition of CoAl on itself. The slab was cut from the crystal at rev-vdW-DF2's lattice (a = 2.839 Å), and is 6.2 Å thick, with its lowest 50% of atoms held and Al and Co outermost. It's the face that NiAl and RhAl have lowest in rev-vdW-DF2, and its surface energy is 5% above that of CoAl's own lowest, (210), at the middle of the film's range of chemical potentials. In rev-vdW-DF2's tests of this slab with Cl, CO and an adatom, a finer k-mesh than the energies' moved an energy of adsorption by up to 0.02 eV (0.8%), a wider cell (where the site was the same) by 0.006 eV (0.3%), and more held layers by 0.04 eV (1.9%), where the percentages are of those energies' mean size. The clean slab has no moment in rev-vdW-DF2, but r²SCAN+rVV10 has a magnetic state that is 41 meV an atom lower, which isn't used.", "method": "Plane-wave PAW DFT in our DFT code. rev-vdW-DF2 made the structures and vibrations, from starts that learned potentials proposed, and r²SCAN+rVV10, optB88-vdW and RPBE are single points on those structures. optB88-vdW is close kin to rev-vdW-DF2, so their agreement shows little, and RPBE has no dispersion, so it binds large fragments too weakly. A star marks what is adsorbed. Each fragment is alone in its cell on a clean face, where a film that grows is crowded and rough. Energies are electronic, with no zero-point energy unless they say so. The slab is Al32Co32, with its lowest 32 atoms held, in a cell of 0.91 nm² by 22.5 Å, with a dipole correction. Its k-mesh is 2×2 shifted for structures and 3×3 shifted for energies, which are extrapolated from a Gaussian smearing of 0.2 eV. Each energy had a search for lower electronic states. rev-vdW-DF2's also tested for a magnet, and the other methods have spin only where it found one. Wavenumbers are with the slab held still, so by the reduced mass the stretch of a bond to one of its atoms is too low, by up to about half where that atom is much the lighter. Reactants and products are each at their lowest found, and apart, from runs that aren't among those timed here. Free molecules and solids were relaxed in rev-vdW-DF2 too, in cells and meshes of their own, and each method has one cutoff for them and the slab. Atoms count as bonded within 1.22 times the sum of their covalent radii plus 0.1 Å, and hollows of different stacking aren't told apart.", "search": "The learned potential PET-MAD began 18 scans and 40 guesses with the bonds half made, and refined the lowest, which it also tried at 24 other places. Another learned potential climbed from 32 copies of the lowest tops. A second search began from a low pose of Al(CH2CHCH2)(C2H5)2* that DFT had relaxed, and DFT also tried pulling that apart. DFT tried 3 of the lowest paths, and a lower one may exist. Moves between sites and conformers are taken to be faster than the step. One calculator jumped between all these structures, which is the likely cause of any warning on its trajectory's energy.", "known_errors": ["Against 15 barriers of small molecules on Ru, Rh, Ir and NiAl, derived from measurements (three are those of functionals that match molecular beams, one of them RPBE), the mean absolute error was 0.41 eV (46% of the mean size) in rev-vdW-DF2, 0.50 (55%) in r²SCAN+rVV10, 0.35 (39%) in optB88-vdW and 0.16 (18%) in RPBE. On average rev-vdW-DF2 put the 7 from the gas 0.56 eV (77%) too low, the 5 splittings on the surface 0.29 eV (31%) too low and the 3 recombinations 0.28 eV (22%) too high. In rev-vdW-DF2, 29 differences between them of over 0.2 eV (0.87 on average) were 58% off, and 86% had the right sign. So rev-vdW-DF2 missed our pass mark (0.2 eV and 25%, with differences under 50% off and 85% right in sign). RPBE met it. Trends between faces are barely tested. No measured case had a halogen, a precursor or a large ligand, or was on Mo or a silicide.", "In all 26 whole reactions that were checked against tabulated enthalpies (of metal halides, carbonyls and RuO₄), all four methods put the way from the gaseous precursor to the film too far uphill, by a mean 1.6 to 1.9 eV a molecule (47% to 57% of the mean size). Their spread doesn't show this error, and how it's shared among the steps is unknown.", "A random 162 steps were searched again on PET-MAD alone, about three times as hard and from another seed. In rev-vdW-DF2 its top was over 0.1 eV lower (about 14% of a typical barrier) in 24, and that much higher in 11. Only 10 of the lower ones were converged saddles that lead to the products, and those were at most 0.5 eV lower.", "As a test of the program alone, VASP made r²SCAN+rVV10 single points on the same structures for 1099 steps of smaller fragments without spin. Its barriers differed from our DFT code's by a mean 0.004 eV (0.6% of their mean size), and by at most 0.03."], "outcome": "The top is a saddle that was converged on DFT's forces, with a negative curvature along its mode. DFT relaxations from its two sides gave the structures before and after it. Those could stop at 0.05 eV/Å, so either may be a shelf and no true minimum.", "top_above_the_reactants_eV": {"rev-vdW-DF2": 0.34, "r²SCAN+rVV10": 0.13, "optB88-vdW": 0.47, "RPBE": 0.72, "range": "0.59 eV, 142% of their mean size (0.34 eV without RPBE)"}, "top_above_the_free_molecule_eV": {"rev-vdW-DF2": -2.51, "r²SCAN+rVV10": -2.95, "optB88-vdW": -2.29, "RPBE": -0.49, "range": "2.46 eV, 119% of their mean size (0.66 eV without RPBE)", "signs": "agree"}, "reaction_energy_eV": {"rev-vdW-DF2": -0.36, "r²SCAN+rVV10": -0.61, "optB88-vdW": -0.18, "RPBE": -0.25, "range": "0.43 eV, 123% of their mean size (0.43 eV without RPBE)", "signs": "agree"}, "rates": {"about": "By transition-state theory, at kT/h over the highest in free energy of the top and the two sides, with no tunnelling, diffusion or count of equivalent paths. Where two fragments meet, a constant is per site, and is to be multiplied by both coverages. The adsorbate's atoms vibrate harmonically on a rigid slab, with imaginary modes and those under 50 cm⁻¹ raised to that, which understates the entropy of what is loosely bound.", "°C": [200, 300, 400], "forward": {"rev-vdW-DF2_zero_point_change_to_the_top_eV": -0.04, "rev-vdW-DF2_prefactor_over_the_top_at_300_°C_per_s": "9.7e+10", "log10_rate_constant_per_s": {"rev-vdW-DF2": [7.9, 8.4, 8.8], "r²SCAN+rVV10": [10.1, 10.2, 10.3], "optB88-vdW": [6.5, 7.3, 7.8], "RPBE": [3.8, 5.1, 5.9], "range": [6.3, 5.1, 4.4], "range_without_RPBE": [3.6, 2.9, 2.5]}}, "backward": {"rev-vdW-DF2_zero_point_change_to_the_top_eV": -0.02, "rev-vdW-DF2_prefactor_over_the_top_at_300_°C_per_s": "5.8e+11", "log10_rate_constant_per_s": {"rev-vdW-DF2": [4.6, 5.8, 6.7], "r²SCAN+rVV10": [4.1, 5.4, 6.3], "optB88-vdW": [5.1, 6.2, 7.0], "RPBE": [1.7, 3.4, 4.6], "range": [3.4, 2.8, 2.4], "range_without_RPBE": [1.0, 0.8, 0.7]}}, "from_the_gas": {"about": "Of an ideal gas that is trapped at every collision, and then either leaves or takes this step, on 15 sites a nm².", "collisions_per_site_and_s_at_10_Pa": [7200.0, 6500.0, 6000.0], "log10_chance_per_collision": {"rev-vdW-DF2": [0.0, 0.0, 0.0], "r²SCAN+rVV10": [0.0, 0.0, 0.0], "optB88-vdW": [0.0, 0.0, 0.0], "RPBE": [-2.0, -2.9, -3.6], "range": [2.0, 2.9, 3.6], "range_without_RPBE": [0.0, 0.0, 0.0]}}}, "in_rev-vdW-DF2": {"apart": {"Al(CH2CHCH2)(C2H5)2*": "Al to 2 Al and 2 Co; C to 1 Co (×3)", "Al(CH2CHCH2)(C2H5)*": "Al to 2 Al and 2 Co; C to 1 Co (×3)", "C2H5*": "C to 1 Al and 2 Co"}, "along_the_path": {"before": {"eV_against_the_top_on_the_structures_mesh": 0.0, "parting_Al1–C2_Å": 2.28, "bonded": "Al to 2 Al and 2 Co; C to 1 Co (×2); C to 1 Al; C to 1 Al and 2 Co; H to 1 Co"}, "top": {"eV_against_the_top_on_the_structures_mesh": 0.0, "parting_Al1–C2_Å": 2.44, "bonded": "Al to 2 Al and 2 Co; C to 1 Co (×2); C to 1 Al; C to 1 Al and 2 Co; H to 1 Co"}, "after": {"eV_against_the_top_on_the_structures_mesh": -0.37, "parting_Al1–C2_Å": 3.25, "bonded": "Al to 2 Al and 2 Co; C to 2 Co; H to 1 Co (×2); C to 1 Al; C to 1 Al and 2 Co; C to 1 Co"}}, "at_the_top": {"bonds_to_the_slab_Å": {"Al1–Co(s)": [2.43, 2.52], "Al1–Al(s)": [2.58, 3.01], "C2–Co(s)": [2.12], "C16–Al(s)": [2.43], "C19–Co(s)": [2.11, 2.15], "C19–Al(s)": [2.3], "H20–Co(s)": [1.69], "C21–Co(s)": [2.02]}, "own_bonds_Å": {"Al1–C2": 2.44, "C2–C5": 1.54, "Al1–C9": 2.0, "C9–C12": 1.53, "Al1–C16": 2.1, "C16–C19": 1.52, "C19–H20": 1.19, "C19–C21": 1.45}, "bader_charge_e": -0.47, "bader_charges_e": {"Al1": 1.98, "C2": -0.38, "C5": 0.01, "C9": -0.63, "C12": 0.03, "C16": -0.66, "C19": -0.39, "C21": -0.22}, "work_function_eV": {"clean": 5.0, "with_it": 4.23}, "d_band_centre_of_the_bonded_atoms_when_clean_eV": -0.72, "largest_move_of_a_slab_atom_Å": 0.26, "wavenumbers_cm-1": "60i 56 85 93 105 109 145 152 169 183 199 211 237 273 292 301 356 370 389 435 520 547 566 598 614 717 869 880 900 912 940 942 958 968 994 1049 1062 1133 1151 1165 1184 1213 1220 1358 1360 1370 1384 1392 1400 1416 1432 1437 1440 1449 2044 2721 2849 2870 2887 2897 2904 2905 2932 2949 2959 2960 2968 3029 3040", "structure_Å": "Al1 0.00 0.00 1.88; C2 -1.81 -1.63 2.04; H3 -0.96 -1.85 2.73; H4 -2.22 -2.66 1.93; C5 -2.84 -0.80 2.83; H6 -3.19 -1.35 3.72; H7 -3.73 -0.55 2.23; H8 -2.44 0.16 3.16; C9 -0.15 1.02 3.59; H10 0.91 1.19 3.86; H11 -0.55 0.34 4.37; C12 -0.90 2.36 3.61; H13 -0.88 2.82 4.61; H14 -0.43 3.08 2.91; H15 -1.95 2.27 3.30; C16 1.57 -1.33 2.33; H17 2.14 -0.61 2.95; H18 1.06 -2.02 3.02; C19 2.58 -2.13 1.52; H20 2.30 -3.28 1.56; C21 3.99 -1.95 1.83; H22 4.57 -2.86 2.07; H23 4.24 -1.14 2.52; Al(s) -1.99 1.17 -0.06; Al(s) 1.26 -1.14 -0.07; Co(s) 0.48 1.18 -0.19; Co(s) -1.25 -1.19 0.04; Co(s) 2.16 -3.45 -0.12; Co(s) 3.70 -1.30 -0.06"}}, "notes": ["No barrier was sought between the gas and its adsorbed state."], "doubts": ["Some of these results are doubtful; see the notes after them."], "notes_on_the_results": {"doubts": ["Al(CH2CHCH2)(C2H5)2* is 0.28 eV higher in rev-vdW-DF2 in the lowest pose found with no bond past the usual limit."]}, "run_times": ["a search for a fragment's poses with the learned potential PET-MAD (87 atoms): 1,098 s on 16 vCPUs (AMD EPYC).", "a search for a step's saddles with the learned potential PET-MAD, 2 runs (87 atoms): 804 to 1,220 s each on 16 vCPUs (AMD EPYC, Intel Xeon).", "rev-vdW-DF2 search for a saddle and its ends in our DFT code, with the learned potential PET-MAD choosing the steps, 4 runs (87 atoms): 303 to 1,035 s each on 16 vCPUs (AMD EPYC, Intel Xeon).", "rev-vdW-DF2 relaxation of a slab in our DFT code (64 atoms): 17 s on 16 vCPUs (AMD EPYC).", "rev-vdW-DF2 single point on a slab in our DFT code, with a search for lower electronic states, 3 runs (64 to 87 atoms): 11 to 436 s each on 16 vCPUs (AMD EPYC).", "r²SCAN+rVV10 single point on a slab in our DFT code, with a search for lower electronic states, 2 runs (64 to 87 atoms): 62 to 125 s each on 16 vCPUs (AMD EPYC).", "optB88-vdW single point on a slab in our DFT code, with a search for lower electronic states, 2 runs (64 to 87 atoms): 23 to 44 s each on 16 vCPUs (AMD EPYC).", "RPBE single point on a slab in our DFT code, with a search for lower electronic states, 2 runs (64 to 87 atoms): 15 to 21 s each on 16 vCPUs (AMD EPYC).", "searches for saddles and their ends with a learned potential, and not DFT (87 atoms): 18 s on one shared H100.", "rev-vdW-DF2 force constants of an adsorbate by finite differences in our DFT code, 4 runs (87 atoms): 382 to 415 s each on 16 vCPUs (AMD EPYC)."]}